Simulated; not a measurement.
{"formula": "Be4B", "space_group": "P4/nmm", "property": "optical response and colour of a metal", "method": {"name": "r²SCAN", "program": "dft", "known_error": "In our tests on 21 metals, its reflectance near 633 nm missed the measured one by 4 percentage points in the median, but by 19 to 28 in copper, TiN and AuAl₂, and in an earlier test by 38 in VN."}, "notes": ["The spectrum is that of independent particles, without local fields or spin–orbit coupling. The free electrons' damping isn't calculated, but taken as 0.1 eV. The transitions between bands are smeared by 0.1 eV, and their lifetimes, which would smooth peaks and dips, are left out.", "A reflectance is a flat surface's at normal incidence, and the colour is that of its mirror reflection in daylight. They and ε are means over polarisations. The film is free-standing and has that mean ε, and the sunlight is AM1.5G. The sphere is far smaller than the wavelength, and a value for a range is a mean over photon energy. The dip is the lowest clear local minimum from 390 to 750 nm, and its place is only rough.", "The lowest plasmon is taken as the first energy at which ε₁ rises through zero with an ε₂ under 2, or under 5 if that zero is sharp."], "structure": {"origin_choice": 2, "cell": {"a": 3.349, "c": 6.998}, "sites": [["Be", "2a", 0.75, 0.25, 0], ["Be", "2c", 0.25, 0.25, 0.4809], ["Be", "4f", 0.75, 0.25, 0.3051], ["B", "2c", 0.25, 0.25, 0.1693]], "relaxed_in": "r²SCAN", "starting_structure": "a measured one from the Crystallography Open Database"}, "values": {"unscreened_plasma_energy_of_free_electrons_eV": 6.55, "least_unscreened_plasma_energy_over_polarisations_eV": 4.46, "polarisation_of_plasmon_and_onset": "across c", "lowest_plasmon_eV": null, "interband_onset_eV": null, "reflectance_percent": {"450 nm": 36, "550 nm": 37, "633 nm": 53, "650 nm": 55}, "permittivity_at_633_nm": {"ε1": 0.29, "ε2": 7.6}, "dip_in_reflectance": {"wavelength_nm": 510, "reflectance_percent": 35}, "interband_ε2": {"0.5 eV": 2.9, "0.75 eV": 4.2, "1 eV": 5.1, "1.25 eV": 5.5, "1.5 eV": 6.9, "2 eV": 6.9, "3 eV": 12, "5 eV": 12}, "colour_CIELAB": {"L*": 69, "a*": 11, "b*": 5, "C*": 12}, "sunlight_absorbed_by_an_opaque_piece_percent": 43, "daylight_through_a_10_nm_film_percent": 48, "width_of_hyperbolic_range_eV": 0.61, "absorption_of_a_small_sphere_in_water_um2_per_um3": {"400 to 700 nm": 21, "700 to 1350 nm": 6.6}, "mean_interband_ε2_from_800_to_2500_nm": 5.0}, "ground_state": {"method": "r²SCAN", "program": "dft", "energy_above_hull_meV_per_atom": 16, "magnetic_order": "none"}, "notes_on_the_results": {"notes": ["The free electrons' plasma energy is 6.55 eV (7.4 across c and 4.5 along c). The plasmon is given for light polarised across c, where the crystal conducts best. That polarisation's ε₁ first rises through zero at 2.30 eV, but with an ε₂ of 6.1 that is too damped to count as a plasmon. That polarisation has no plasmon up to 18 eV. By axis, the lowest plasmons are: none under 8 eV (a zero at 2.30 eV is too damped) across c and 1.03 eV along c.", "Up to 8 eV, the mean ε₂ of the transitions between bands has local peaks of 12 at 3.1 eV and 16 at 6.2 eV. For light polarised across c, the ε₂ of the transitions between bands is already over 1 at 0.3 eV, the lowest energy that is looked at, so no onset is given.", "At 633 nm, by axis, ε is −5.5 + 6.0i across c and 12 + 11i along c. Depending on the polarisation, it reflects 60% across c and 39% along c, a contrast of 21 points.", "Between 0.5 and 5 eV, a small sphere of it in water absorbs with its most prominent peak at 2.08 eV, where its cross-section for each volume is 29 μm² per μm³ and ε is −3.1 + 5.6i for the polarisation that absorbs most. The sphere's plasmon needs ε₁ near −3.5 and a small ε₂.", "From 1.11 eV to 1.72 eV the crystal is hyperbolic: ε₁ is negative for one polarisation and positive for another, and in both larger in size than ε₂. The loss matters least at 1.32 eV, where ε is −20 + 8.8i across c and 10 + 5.0i along c. Its lower end is set by the positive ε₁, and just beyond it ε is 3.1 + 3.4i along c. Its upper end is set by the negative ε₁, and just beyond it ε is −8.4 + 8.4i across c."]}, "run_times": {"this_property": ["r²SCAN single point with independent-particle optics (10 atoms, 810 k-points, 30 empty bands): 6.0 min on 4 vCPUs (AMD EPYC)."]}}